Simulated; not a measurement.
{"formula": "BiScGeO5", "space_group": "C2/c", "property": "band gap under pressure", "method": {"name": "r²SCAN, from cells of slightly less and more volume with the shape and atoms relaxed, at 0 K", "program": "dft", "known_error": "In our tests of r²SCAN on nine mostly stiff crystals without moments, the gap's dE/d ln V was on average 1.0 eV from the measured one and its dE/dP 7 meV per GPa, though a soft crystal's error per GPa can be many times that."}, "notes": ["The slopes leave out spin–orbit coupling, which can change them.", "The remaining notes are on the crystal's structure and ground state.", "With spin–orbit coupling a gap in r²SCAN is usually too narrow, so it needn't be nearer the real one than the gap without."], "caution": "Some of these results are doubtful; see the notes after them.", "values": {"gap_slope_with_pressure_meV_per_GPa": 21.9, "gap_slope_with_log_volume_eV": -2.33, "least_direct_gap_slope_with_log_volume_eV": -2.64, "hydrostatic_bulk_modulus_GPa": 107}, "structure": {"cell": {"a": 6.782, "b": 9.341, "c": 7.259, "beta": 112.68}, "sites": [["Bi", "4e", 0, 0.3145, 0.25], ["Sc", "4a", 0, 0, 0], ["Ge", "4e", 0, 0.6749, 0.25], ["O", "4e", 0, 0.0904, 0.25], ["O", "8f", 0.1152, 0.2146, 0.6173], ["O", "8f", 0.1839, 0.4321, 0.9323]], "relaxed_in": "r²SCAN", "starting_structure": "a calculated one from the Alexandria database"}, "ground_state": {"method": "r²SCAN", "program": "dft", "energy_above_hull_meV_per_atom": 45, "band_gap_eV": 3.0, "band_gap_with_spin_orbit_eV": 2.65, "magnetic_order": "none"}, "notes_on_the_results": {"notes": ["With 2% less and more volume (steps of 0.02 in ln V), and the shape and atoms relaxed, the pressure changes by +2.24 and −2.03 GPa, which is a bulk modulus of 107 GPa. Each 1% of volume changes a by 0.41%, b by 0.26% and c by 0.45%, and the angles too.", "The r²SCAN gap changes by +50 meV when squeezed and by −43 meV when stretched, so dE/d ln V is −2.33 eV and dE/dP is 21.9 meV per GPa.", "The least direct gap changes by +56 meV when squeezed and by −50 meV when stretched, so its dE/d ln V is −2.64 eV and its dE/dP is 24.8 meV per GPa.", "A small strain leads to a lower energy, so the structure may be unstable, and these results are for it with its symmetry kept.", "The remaining notes are on the crystal's structure and ground state.", "Without spin–orbit coupling, a wide gap in r²SCAN of an oxide of Bi is typically within about 10% of the measured edge of absorption."]}, "run_times": {"this_property": ["r²SCAN relaxation in a fixed cell, 7 runs (16 atoms, 192 k-points): from 11 s (1 step) to 25 s (4 steps) on 16 vCPUs (AMD EPYC), summing to 2.2 min.", "r²SCAN single point with band energies, 3 runs (16 atoms, bands at 61 k-points): from 7 s (48 k-points) to 7 s (45 k-points) on 16 vCPUs (AMD EPYC), summing to 21 s.", "Together these used 42 vCPU-minutes."]}}